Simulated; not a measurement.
{"subject": "Diffusion of one W adatom on Ta(110) with Ti in a quarter of its top layer", "series": ["Adatoms on Ta(110) with Ti in a quarter of its top layer, in which the adatom changes", "W adatoms on Ta(110), with a solute in a quarter of its top layer, in which the solute changes"], "substrate": "The cell has Ta₆₀Ti₄ and one adatom, in 11.37 × 11.37 Å at 109°, and is 22.4 Å high. It was cut from the bcc crystal (a = 3.281 Å in PBEsol), with close-packed rows along x, and its lowest 32 atoms are held. The added element's arrangement is a chosen model, p(2×2), and wasn't compared with others, such as mixed, clustered or misfitted ones. The clean slab was relaxed in each semilocal method, also from one random shake, which found nothing lower by over 0.02 eV. No other reconstruction was tried, whatever the real face does.", "method": {"PBEsol": "Plane-wave PAW in the DFT code, with a cutoff of 420 eV (the middle of a smooth one), 3 × 3 k-points centred on Γ, Gaussian smearing of 0.15 eV extrapolated to zero, and a dipole correction. Sites and saddles were run without spin, unless a test of each found a lower magnetic state. Each site and saddle is converged to 0.03 eV/Å on DFT's own forces, and each saddle's DFT curvature along its path is negative or nearly zero, unless a doubt says otherwise. Forces had an SCF tolerance of 1e-6 eV an atom, which is looser than the default. Each energy had the default, and the program's search for lower electronic states. In a magnetic slab that search keeps the order of the slab's moments.", "r²SCAN+rVV10": "Converged in the same way at its own lattice constant (+0.4%), with a cutoff of 450 eV. Its points began at PBEsol's, and it had no search of its own for other sites or paths.", "RPBE": "Converged in the same way at its own lattice constant (+1.8%), with a cutoff of 420 eV. PBEsol's points didn't give its barriers, so it had a search of its own, from those paths.", "search": "The learned potential PET-MAD-S v1.6.0 and then PET-OMAD-S v1.0.0, corrected to this case's 26 PBEsol points, proposed the structures. From 13 unlike places it found 2 sites and traced 3 paths between sites, and 5 exchanges with one surface atom, of which DFT followed the lowest if it came within about 0.6 eV of the hops. Every energy here is DFT's, but which sites a saddle joins, and the stability of each point in other directions, rest on that corrected potential. An exchange that DFT didn't follow can still end far below the adatom's lowest site.", "left_out": "The energies have no zero-point or thermal part, and no spin–orbit coupling. The cell is neutral, and the surface has no defects but those named."}, "known_errors": ["No measurement on a strained, capped, alloyed or partly covered metal was compared. Against 87 measured barriers on flat faces, mostly of metals, r²SCAN+rVV10's median error is 26% (0.08 eV), more often too high than too low, which misses our mark of 20%. Between cases that share an adatom or a substrate and differ by over 0.1 eV, it has the right order in 169 of 186 pairs, with a mean error of 47% of the mean difference. The measurements have errors too, and those of different laboratories sometimes differ severalfold. On the 67 that all three have, the median errors are 25% in r²SCAN+rVV10, 26% in PBEsol and 19% in RPBE.", "Against 26 measured adsorption energies of metal atoms, nearly all on metals, r²SCAN+rVV10's median error is 26% (0.53 eV; always guessing the measured median gives 15%), and it binds too strongly in 21. That misses our mark of 10%.", "A harder search from other starts, begun on another potential, was made for 24 random cases of this sort. It changed none of 31 barriers by over 0.03 eV, and 2 more had a value in only one of the searches. Rearranged structures are only met by chance, and it met one over 0.1 eV below the usual search's lowest in 1 of those cases. In one its lowest site was 1.6 eV (20%) higher.", "In 15 random cases on flat metals, two more layers with a finer k-mesh and more vacuum changed barriers by a mean of 0.01 eV (2% of their mean size) and at most 0.03 eV, and adsorption energies by a mean of 0.04 eV (1% or less of their mean size) and at most 0.14 eV. In 1 case the larger cell gave no barrier. In one more the two cells' lowest sites were unlike structures, 2.8 eV apart.", "In 11 random cases on flat metals, a wider cell changed barriers by a mean of 0.01 eV (3% of their mean size) and at most 0.07 eV, and adsorption energies by a mean of 0.04 eV (1% of their mean size) and at most 0.11 eV. In one more the two cells' lowest sites were unlike structures, 1.1 eV apart."], "meanings": "An adsorption energy is from the clean slab and the free atom, and is negative where the atom binds. A barrier for hopping is the highest saddle on the lowest route that was found from the adatom's lowest site to a copy of it, less that site's energy. A structure counts as rearranged, and not as a site, if an atom of the slab has left its place, or if the adatom lies over 2 Å below where it would touch the slab from above (by covalent radii).", "doubts": ["Some of these results are doubtful; see the notes after them."], "energies_eV": {"barrier for hopping, in the easiest direction": {"PBEsol": 0.851, "r²SCAN+rVV10": 0.862, "RPBE": 0.828}, "adsorption energy": {"PBEsol": -7.273, "r²SCAN+rVV10": -6.404, "RPBE": -6.074}}, "agreement_between_methods": ["The barrier for hopping spans 0.034 eV among these 3 methods, or 4% of their mean size.", "The adsorption energy spans 1.199 eV among these 3 methods, or 18% of their mean size.", "They agree on the sign of each energy that more than one of them gives."], "rates_per_second": {"about": "At 25, 100, 250 and 400 °C, for crossing one copy of that saddle from the site that its barrier counts from, by transition-state theory with no tunnelling or recrossing. Every method takes PBEsol's prefactors, which treat the adatom alone, on a held slab, as a quantum harmonic oscillator. The prefactors haven't been checked against measurements, and an error of 0.1 eV in a barrier changes a rate 49-fold at 25 °C and 5.6-fold at 400 °C.", "hopping, in the easiest direction": {"prefactor": "1.9e12, 1.9e12, 1.9e12, 1.9e12 (from vibrations of 2.0, 3.0 and 4.9 THz at the site, and 3.1 and 5.1 THz across the saddle)", "PBEsol": "7.8e-3, 6.1e0, 1.2e4, 8.1e5", "r²SCAN+rVV10": "5.1e-3, 4.3e0, 9.4e3, 6.7e5", "RPBE": "1.9e-2, 1.2e1, 2.0e4, 1.2e6", "fastest_over_slowest": "3.8, 2.9, 2.1, 1.8"}}, "routes_in_PBEsol": {"barrier for hopping, in the easiest direction": "Routes of this height span the whole plane. On the corrected potential one of them has 2 moves, of 3.0 and 2.7 Å, and advances by (5.7, 0.0) Å."}, "sites_and_saddles_in_PBEsol": {"lowest site": {"place": "a long bridge (the lattice's own site)", "nearest_neighbours_A": "2 Ta at 2.47, 1 Ta at 2.67, 1 Ti at 2.85", "height_over_the_clean_slab's_outermost_atom_A": 1.65, "most_displaced_atom_of_the_slab": "Ti, by 0.16 Å", "adatom's_Bader_charge_e": -0.65, "adatom's_Hirshfeld_moment_muB": 0.0, "change_in_the_work_function_eV": -0.26, "atoms_around_the_adatom_A": "W 0.00 0.00 0.00; Ta 1.15 1.33 -1.75; Ta -0.87 -1.52 -1.75; Ta -1.78 1.26 -1.54; Ti 1.98 -1.40 -1.51; Ta 0.14 -0.10 -3.94"}, "saddle of the hop": {"energy_over_the_lowest_site_eV": 0.851, "place": "0.2 Å from a short bridge", "nearest_neighbours_A": "1 Ta at 2.41, 1 Ta at 2.43", "height_over_the_clean_slab's_outermost_atom_A": 1.79, "most_displaced_atom_of_the_slab": "Ti, by 0.22 Å", "adatom's_Bader_charge_e": -0.56, "adatom's_Hirshfeld_moment_muB": 0.0, "change_in_the_work_function_eV": -0.28, "adatom's_rough_share_of_the_motion_along_the_path": 0.9, "atoms_around_the_adatom_A": "W 0.00 0.00 0.00; Ta -0.29 1.48 -1.88; Ta 0.75 -1.40 -1.84; Ti -2.03 -1.14 -1.69; Ta 2.48 1.28 -1.70; Ta -3.16 1.41 -1.79"}, "other site 1": {"energy_over_the_lowest_site_eV": 0.169, "place": "a long bridge (the lattice's own site)", "nearest_neighbours_A": "1 Ti at 2.43, 1 Ta at 2.47, 2 Ta at 2.70", "height_over_the_clean_slab's_outermost_atom_A": 1.59, "most_displaced_atom_of_the_slab": "Ti, by 0.18 Å", "adatom's_Bader_charge_e": -0.68, "adatom's_Hirshfeld_moment_muB": 0.0, "change_in_the_work_function_eV": -0.24, "atoms_around_the_adatom_A": "W 0.00 0.00 0.00; Ti 1.00 1.42 -1.71; Ta -1.05 -1.49 -1.67; Ta 1.85 -1.30 -1.47; Ta -1.84 1.31 -1.47; Ta -0.03 -0.04 -3.86"}}, "in_the_other_searches": {"RPBE": {"lowest site": {"place": "0.2 Å from a long bridge (the lattice's own site)", "nearest_neighbours_A": "2 Ta at 2.51, 1 Ta at 2.70, 1 Ti at 2.90", "size_of_the_adatom's_moment_muB": 0.0}, "saddle of the easiest hop": {"place": "a short bridge", "nearest_neighbours_A": "1 Ti at 2.38, 1 Ta at 2.46", "size_of_the_adatom's_moment_muB": 0.0}}}, "clean_surface": {"work_function_eV": {"PBEsol": 4.75, "r²SCAN+rVV10": 4.79, "RPBE": 4.51}, "top_layer's_d_band_centre_from_the_Fermi_level_eV": {"PBEsol": {"Ta": 1.14, "Ti": 1.35}}, "largest_Hirshfeld_moment_of_an_atom_muB": {"PBEsol": 0.0, "r²SCAN+rVV10": 1.17, "RPBE": 0.0}}, "free_atom": {"moment_muB": {"PBEsol": 6.0, "r²SCAN+rVV10": 6.0, "RPBE": 6.0}, "note": "Each is that method's lowest state, while the real atom has 4 unpaired electrons (by ASE's table)."}, "notes_on_the_results": {"doubts": ["The clean slab is magnetic in r²SCAN+rVV10 (up to 1.17 μB on an atom), but not in PBEsol and RPBE. That magnetism may be an error of the functional, which its values then carry."]}, "run_times": ["r²SCAN+rVV10 relaxation of a bulk metal in the DFT code (1 atoms): 12 s on 8 vCPUs (AMD EPYC).", "r²SCAN+rVV10 relaxation of a clean slab (64 atoms): 2,977 s on 16 vCPUs (AMD EPYC).", "PBEsol relaxation of a bulk metal in the DFT code (1 atoms): 8 s on 8 vCPUs (AMD EPYC).", "PBEsol relaxation of a clean slab, 2 runs (64 atoms): 382 to 608 s each on 16 vCPUs (AMD EPYC, Intel Xeon).", "search for sites and paths on the learned potential PET-MAD-S v1.6.0 (65 atoms): 1,084 s on 8 vCPUs (AMD EPYC).", "PBEsol single points that steer the search in the DFT code, 5 runs (65 atoms): 321 to 517 s each on 16 vCPUs (AMD EPYC, Intel Xeon, Intel Xeon Platinum 8488C).", "search for sites and paths on the learned potential PET-OMAD-S v1.0.0, corrected to the DFT points so far, 7 runs (65 atoms): 112 to 369 s each on 8 vCPUs (AMD EPYC).", "PBEsol points that settle a minimum, and its search for lower states, in the DFT code, 2 runs (65 atoms): 744 to 1,022 s each on 16 vCPUs (Intel Xeon).", "PBEsol points that settle a saddle, and its search for lower states, in the DFT code, 2 runs (65 atoms): 676 to 1,334 s each on 16 vCPUs (AMD EPYC, Intel Xeon).", "PBEsol single point of a clean slab, with the search for lower states, in the DFT code (64 atoms): 521 s on 16 vCPUs (AMD EPYC).", "PBEsol states of a free atom in the DFT code (1 atoms): 13 s on 8 vCPUs (AMD EPYC).", "PBEsol single points for the adatom's vibrations in the DFT code, 2 runs (65 atoms): 552 to 597 s each on 16 vCPUs (AMD EPYC 9755).", "r²SCAN+rVV10 single point of a clean slab, with the search for lower states, in the DFT code (64 atoms): 1,190 s on 16 vCPUs (Intel Xeon).", "r²SCAN+rVV10 states of a free atom in the DFT code (1 atoms): 31 s on 8 vCPUs (AMD EPYC).", "r²SCAN+rVV10 points that settle a minimum, and its search for lower states, in the DFT code, 2 runs (65 atoms): 4,576 to 4,744 s each on 16 vCPUs (Intel Xeon).", "r²SCAN+rVV10 points that settle a saddle, and its search for lower states, in the DFT code, 2 runs (65 atoms): 4,235 to 4,663 s each on 16 vCPUs (AMD EPYC, Intel Xeon).", "RPBE relaxation of a bulk metal in the DFT code (1 atoms): 9 s on 8 vCPUs (AMD EPYC).", "RPBE relaxation of a clean slab, 2 runs (64 atoms): 286 to 1,716 s each on 16 vCPUs (Intel Xeon).", "RPBE single point of a clean slab, with the search for lower states, in the DFT code (64 atoms): 884 s on 16 vCPUs (Intel Xeon).", "RPBE states of a free atom in the DFT code (1 atoms): 13 s on 8 vCPUs (AMD EPYC).", "RPBE points that settle a minimum, and its search for lower states, in the DFT code, 2 runs (65 atoms): 792 to 1,403 s each on 16 vCPUs (AMD EPYC, Intel Xeon).", "RPBE points that settle a saddle, and its search for lower states, in the DFT code, 2 runs (65 atoms): 744 to 1,040 s each on 16 vCPUs (AMD EPYC, Intel Xeon).", "RPBE single points that steer the search in the DFT code, 3 runs (65 atoms): 57 to 482 s each on 16 vCPUs (AMD EPYC, Intel Xeon 6975P-C, Intel Xeon Platinum 8488C)."]}